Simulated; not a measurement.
{"formula": "CuMgInTe3", "space_group": "Cm", "property": "electronic permittivity and Born charges", "method": {"name": "HSE06 perturbation theory, with the ions held, on the structure from r²SCAN+rVV10", "program": "dft", "known_error": "In our tests of HSE06 on 19 crystals without moments, the electronic permittivity was typically 2% from the measured one, and at worst 35% too low."}, "notes": ["Those differ slightly, which adds to the error of any difference between the runs, and can by itself fail a check.", "The indices and the reflectance, at normal incidence, hold well below the gap and above the vibrations, and the polarisability is by Clausius and Mossotti's relation. A single permittivity is a mean over directions, and the single index and the reflectance follow from the mean electronic permittivity. The principal indices are listed lowest first, and the birefringence is their spread.", "Tensors have x along a and y in the plane of a and b, and a Born tensor is that of the atom at its site's listed position, with a row for each direction of the field. An element's sites are numbered in the structure's order.", "The structure's stability wasn't tested in HSE06.", "The values leave out spin–orbit coupling.", "The remaining notes are on the crystal's structure and ground state.", "r²SCAN+rVV10 puts Cu's and Ag's filled d levels too high, so such a compound's gap is typically 0.6 to 1.1 eV too narrow, and can close.", "With spin–orbit coupling a gap in r²SCAN+rVV10 is usually too narrow, so it needn't be nearer the real one than the gap without."], "caution": "Some of these results are doubtful; see the notes after them.", "values": {"electronic_permittivity": 7.6, "refractive_index": 2.76, "principal_refractive_indices": [2.738, 2.758, 2.776], "birefringence": 0.039, "reflectance_below_the_gap": 0.219, "electronic_polarisability_Å3_per_formula_unit": 30.6, "electronic_permittivity_tensor": [[7.61, 0, 0.03], [0, 7.49, 0], [0.03, 0, 7.7]], "born_charges_e": [{"site": "Cu", "mean": 0.88, "tensor": [[0.84, 0, 0.02], [0, 0.92, 0], [0.06, 0, 0.88]]}, {"site": "Mg", "mean": 1.96, "tensor": [[2.02, 0, -0.39], [0, 1.8, 0], [0.25, 0, 2.07]]}, {"site": "In", "mean": 2.67, "tensor": [[2.62, 0, -0.1], [0, 2.89, 0], [0.22, 0, 2.51]]}, {"site": "Te1", "mean": -1.92, "tensor": [[-1.31, 0, -0.06], [0, -2.36, 0], [-0.43, 0, -2.1]]}, {"site": "Te2", "mean": -1.68, "tensor": [[-2.15, 0, 0.08], [0, -1.37, 0], [-0.18, 0, -1.52]]}, {"site": "Te3", "mean": -1.92, "tensor": [[-2.03, 0, 0.46], [0, -1.89, 0], [0.07, 0, -1.84]]}]}, "structure": {"cell": {"a": 14.748, "b": 4.443, "c": 6.277, "beta": 115.18}, "sites": [["Cu", "2a", 0, 0, 0], ["Mg", "2a", 0.3384, 0, 0.3245], ["In", "2a", 0.6631, 0, 0.6373], ["Te", "2a", 0.1572, 0, 0.9131], ["Te", "2a", 0.4985, 0, 0.2042], ["Te", "2a", 0.8448, 0, 0.5957]], "relaxed_in": "r²SCAN+rVV10", "starting_structure": "a calculated one, made by putting other elements into a structure from the Materials Project or the Crystallography Open Database and relaxing it with the learned potential PET-OMat"}, "ground_state": {"method": "r²SCAN+rVV10", "program": "dft", "energy_above_hull_meV_per_atom": 27, "magnetic_order": "none"}, "notes_on_the_results": {"notes": ["The field's k-mesh was a little too coarse. So HSE06's response is corrected by two thirds of the change that r²SCAN shows from that mesh to a converged one, since HSE06's electronic permittivity changed by about that share in our tests. Uncorrected, the mean electronic permittivity is 7.49.", "Where the gap without exact exchange is narrow or closed, as it is here, HSE06's electronic permittivity can be far off."]}, "run_times": {"this_property": ["HSE06 single point (6 atoms, 48 k-points): 25 s on 16 vCPUs (AMD EPYC).", "HSE06 DFPT permittivity and Born charges with their ground state (6 atoms, 48 k-points): 14 min on 16 vCPUs (AMD EPYC).", "HSE06 DFPT permittivity and Born charges with their ground state (6 atoms, 225 k-points): 2.4 h on 32 vCPUs (AMD EPYC).", "r²SCAN DFPT permittivity and Born charges with their ground state, 2 runs (6 atoms): 50 s (48 k-points) and 4.0 min (225 k-points) on 16 vCPUs (AMD EPYC).", "r²SCAN DFPT permittivity and Born charges with their ground state (6 atoms, 135 k-points, further k-points of its own for the field's response): 55 s on 16 vCPUs (AMD EPYC).", "Together these used 82 vCPU-hours."]}}